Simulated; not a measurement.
{"formula": "ScRh3O6", "space_group": "Cmmm", "property": "relaxed structure and formation energy", "method": {"name": "r²SCAN", "program": "dft", "known_error": "On oxides and halides in our tests, it missed measured formation enthalpies by 0.07 eV per atom and volumes by 1% on average. Its competing phases and elements may have used any of our builds. Put on one zero, their energies agreed within 0.13 meV per atom in nine of ten, but about one magnetic run in fifty ended in another state."}, "notes": ["A learned potential took the relaxation's first steps, and DFT finished it. No distortion of lower symmetry was looked for, except any that an order of spins or orbitals brings, so the crystal may be unstable against one.", "The hull is built from a list of measured and predicted phases of these elements, in the same method. Most of those were relaxed by a learned potential and then loosely by DFT, which in a few left the potential's cell as it was.", "In our tests the cohesive energies of 22 transition metals missed by 0.4 eV per atom on average, and a compound carries its elements' errors in proportion.", "The states at the Fermi level are averaged over about 0.1 eV.", "A label such as Rh1 counts that element's sites, in the structure's order.", "The formation energy is relative to hcp Sc (ferromagnetic in r²SCAN, unlike the real metal; the moments lower that metal by about 40 meV per Sc atom), fcc Rh and O₂ molecules.", "Our list of phases has no other structure of this formula, so none was compared.", "Without a U, r²SCAN can turn an insulating oxide or halide with moments into a metal.", "The calculation leaves out spin–orbit coupling, which is strong on Rh, and can change or remove the moments, and with them the order and any gap.", "r²SCAN can give a metal moments that are too large, or that the real one lacks, and can choose the wrong order."], "caution": "Some of these results are doubtful; see the notes after them.", "values": {"formation_energy_eV_per_atom": -1.588, "energy_above_hull_meV_per_atom": 47, "cohesive_energy_eV_per_atom": 5.33, "band_gap_eV": 0.0, "states_at_fermi_level_per_eV_per_atom": 0.36, "unenhanced_sommerfeld_coefficient_mJ_per_K2_per_mol_of_atoms": 0.85, "density_g_per_cm3": 6.75, "volume_Å3_per_atom": 11.06, "magnetic_order": "antiferromagnetic", "kind_of_order_is_decided_in_this_method": false, "net_moment_μB_per_formula_unit": 0.0, "dimensions_of_bonding": 3, "is_polar": false, "nearest_neighbours_Å": {"Rh–O": 1.94, "Sc–O": 2.13}, "neighbours": {"Sc": "8 O (4 at 2.13 and 4 at 2.43 Å) [distorted ScO₈ cube]", "Rh1": "4 O at 1.94 Å [RhO₄ square, angles 83 to 97°]", "Rh2": "6 O (4 at 2.01 and 2 at 2.05 Å) [RhO₆ octahedron, angles 76 to 104°]", "O1": "2 Rh at 2.05 Å and 2 Sc at 2.13 Å", "O2": "3 Rh (1 at 1.94 and 2 at 2.01 Å) and 1 Sc at 2.43 Å"}, "shortest_distances_of_other_pairs_Å": {"Sc–Sc": 3.18, "Rh–Rh": 3.18, "Sc–Rh": 3.43}, "lowest_mixture_of_other_formulas": [{"formula": "Rh2O3", "space_group": "Pbcn", "share_of_atoms": 0.75, "formation_energy_eV_per_atom": -0.894, "structure_is_from": "the Materials Project"}, {"formula": "Sc2O3", "space_group": "Ia-3", "share_of_atoms": 0.25, "formation_energy_eV_per_atom": -3.857, "structure_is_from": "the Materials Project"}], "energy_above_that_mixture_meV_per_atom": 47}, "structure": {"cell": {"a": 7.01, "b": 9.928, "c": 3.179}, "sites": [["Sc", "2a", 0, 0, 0], ["Rh", "2b", 0.5, 0, 0], ["Rh", "4f", 0.25, 0.25, 0.5], ["O", "4j", 0, 0.1436, 0.5], ["O", "8p", 0.2063, 0.3705, 0]], "relaxed_in": "r²SCAN", "before_relaxation": {"source": "a calculated one from the Alexandria database", "space_group": "Cmmm", "cell": {"a": 7.111, "b": 10.027, "c": 3.221}, "sites": [["Sc", "2a", 0, 0, 0], ["Rh", "2b", 0.5, 0, 0], ["Rh", "4f", 0.25, 0.25, 0.5], ["O", "4j", 0, 0.1429, 0.5], ["O", "8p", 0.2072, 0.371, 0]]}}, "notes_on_the_results": {"notes": ["Through its 8 O, Sc shares edges with 2 Sc and 10 Rh. Through its 4 O, Rh1 shares edges with 2 Sc, and corners with 8 Rh (Rh–O–Rh 121°). Through its 6 O, Rh2 shares edges with 4 Sc and 2 Rh, and corners with 6 Rh (Rh–O–Rh 118 to 121°).", "The magnetic order is undecided, since the lowest states are too close to rank with confidence."]}, "run_times": {"relaxation_and_ground_state": ["The learned potential PET-MAD, first guess at the structure, which DFT may not use (10 atoms): 13 s on 4 vCPUs (AMD EPYC).", "r²SCAN single point, 14 runs: from 5 s (10 atoms, 168 k-points, light settings) to 35 s (20 atoms, 90 k-points, spin-polarised, light settings) on 4 vCPUs (AMD EPYC), summing to 3.2 min.", "r²SCAN single point, 10 runs (spin-polarised): from 11 s (20 atoms, 96 k-points, light settings) to 68 s (40 atoms, 256 k-points) on 16 vCPUs (AMD EPYC), summing to 3.7 min.", "r²SCAN relaxation, 2 runs (spin-polarised): 15 s (10 atoms, 360 k-points, 5 steps) and 78 s (20 atoms, 512 k-points, 4 steps) on 16 vCPUs (AMD EPYC).", "r²SCAN single point with band energies (40 atoms, 256 k-points, bands at 102 k-points, spin-polarised): 2.0 min on 16 vCPUs (AMD EPYC).", "Together these used 2.2 vCPU-hours."]}}